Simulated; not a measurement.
{"material": "amorphous Ge₃₂Te₆₈", "family": "infrared chalcogenide glasses", "design": {"base": "Te", "second": "Ge", "second_percent": 32, "third": null, "third_percent": 0, "fourth": null, "fourth_percent": 0}, "nominal_atomic_percent": {"Ge": 32.0, "Te": 68.0}, "method": "One cell of this glass, which learned potentials quenched from the melt and DFT then relaxed. One cell's values scatter about the glass's. The melts were cooled under a load, which was chosen to bring six trial glasses near their measured densities. So fast a quench leaves more disorder than a real glass has, and the composition may really crystallise or unmix. VASP then calculated the cells in r²SCAN+rVV10 at one k-point, without spin. A cell counts as relaxed if no force is over 0.15 eV/Å. A learned potential proposes how the ions follow a strain or a field, and directions in which it slides are pinned. That can leave one cell's modulus a fifth too high. The moduli are Voigt's averages, an upper bound. Neighbours are counted within 0.4 Å of the sum of their covalent radii but not across four-membered rings, and their means are over the atoms. The mean bond length averages each kind of bond's median. The formation energy is from the elements' crystals and molecules, whose runs had their own cutoff and k-meshes, with no correction. The electrons' responses are plain r²SCAN's. The spectrum is of independent electrons on a finer mesh, with the empty bands raised by HSE06's shift. Tauc's line is fitted where α is 100,000 to 400,000 per cm. The index is at 1550 nm, from that spectrum alone. The index leaves out the defects' absorption, below the Tauc gap or under 0.25 eV in r²SCAN. A nearly gapless cell's index can be a fifth from the others'.", "check_against_measurements": {"summary": "Against measurements on chalcogenide films and glasses, this method's mean error, and its root-mean-square error in a change, were: density 3% low and 4% (32 cases, and 1 with no value); Young's modulus 14% low and 20% (32 cases); index 7% high and 11% (18 cases); dielectric constant κ 4% high and 24% (8 cases, and 2 with no value); Tauc gap 22% low and 29% (27 cases). Over amorphous materials of all sorts, they were 1% high and 2% for 50 bond lengths, and 1% high and 13% for 53 coordination numbers. Between like materials the Tauc gap did no better than predicting no change. There were too few cases to judge dielectric constant κ. No formation energy or thermal conductivity was compared.", "properties": {"density": {"bar": "met", "least_change_taken_as_resolved": "10%"}, "Young's modulus": {"bar": "missed, with an error in a change of 20%, against a bar of 13% and 44% for predicting no change", "least_change_taken_as_resolved": "22%"}, "refractive index": {"bar": "missed, with an error in a change of 11%, against a bar of 3.5% and 22% for predicting no change", "least_change_taken_as_resolved": "13%"}, "mean bond length": {"bar": "missed, with an error in a change of 2.7% among films, against a bar of 2% and 22% for predicting no change", "least_change_taken_as_resolved": "4%"}, "mean coordination number": {"bar": "missed, with an error in a change of 13% (15% among films), against a bar of 10% and 69% for predicting no change", "least_change_taken_as_resolved": "17%"}}, "failed": {"Tauc gap, between like materials": "an error in a change of 29%, against a bar of 9% and 24% for predicting no change"}}, "atoms_in_the_cell": {"Ge": 32, "Te": 68}, "density_g_per_cm3": 5.521, "youngs_modulus_gpa": 22.795, "mean_coordination": 2.68, "mean_bond_length_angstrom": 2.692, "formation_energy_ev_per_atom": 0.063, "refractive_index": 4.831, "tauc_gap_ev": 0.448, "bulk_modulus_gpa": 17.784, "shear_modulus_gpa": 8.86, "hse06_gap_between_levels_at_gamma_ev": 0.664, "failures": ["It gave no response to a field. The electrons didn't reach self-consistency."], "structure_from_the_learned_potential": {"cubic_cell_side_angstrom": 14.864, "positions_angstrom": {"Ge": [[7.787, 10.928, 1.415], [10.747, 13.25, 1.547], [5.237, 11.384, 13.308], [9.019, 3.485, 0.505], [2.338, 7.113, 13.298], [7.527, 14.777, 14.655], [2.062, 14.748, 4.9], [14.057, 13.576, 5.906], [11.618, 10.73, 9.762], [8.364, 7.711, 3.176], [0.348, 9.464, 13.401], [12.053, 3.291, 6.716], [1.143, 5.748, 2.645], [13.756, 14.407, 2.055], [2.988, 5.257, 4.621], [7.519, 3.368, 12.155], [12.422, 6.693, 5.933], [6.665, 14.84, 7.893], [2.518, 9.109, 1.949], [2.679, 9.311, 5.277], [8.955, 2.974, 8.706], [9.59, 7.035, 9.834], [5.193, 3.096, 0.719], [3.468, 13.363, 6.517], [11.141, 5.996, 2.339], [7.13, 6.954, 9.059], [5.808, 1.878, 10.964], [4.922, 2.245, 4.731], [3.775, 9.069, 10.755], [10.274, 0.217, 6.53], [14.764, 8.881, 10.861], [7.792, 10.084, 10.603]], "Te": [[11.674, 9.855, 12.258], [0.888, 1.331, 11.364], [6.053, 3.651, 8.513], [1.122, 1.994, 14.811], [8.93, 13.883, 3.331], [7.05, 8.467, 1.048], [13.548, 9.878, 8.137], [13.612, 11.65, 13.192], [11.805, 0.601, 0.654], [5.356, 4.515, 3.472], [13.449, 2.734, 12.045], [5.789, 9.308, 8.944], [8.146, 0.625, 9.989], [14.545, 6.473, 7.396], [5.226, 0.934, 13.575], [0.582, 8.757, 3.684], [8.601, 8.149, 12.117], [3.584, 13.398, 12.548], [9.65, 11.717, 14.638], [7.409, 12.476, 7.177], [14.352, 5.84, 0.057], [13.093, 5.259, 3.84], [14.668, 3.764, 6.593], [14.198, 0.977, 4.453], [11.516, 13.309, 10.229], [9.45, 9.998, 8.546], [4.172, 14.775, 8.615], [7.253, 12.35, 11.621], [0.329, 14.604, 8.024], [10.793, 8.602, 2.639], [5.668, 12.997, 5.066], [9.606, 4.448, 10.927], [12.89, 6.975, 11.349], [3.523, 7.133, 6.445], [13.691, 8.455, 0.475], [0.905, 12.383, 4.277], [5.505, 5.533, 10.545], [13.724, 4.649, 10.027], [4.209, 10.388, 3.438], [14.259, 13.104, 10.324], [11.614, 4.692, 0.133], [6.883, 5.913, 6.66], [2.211, 10.705, 14.815], [1.087, 14.183, 0.677], [12.836, 12.051, 2.567], [2.983, 3.071, 6.265], [7.41, 1.756, 1.888], [1.95, 7.234, 10.278], [5.748, 12.483, 0.927], [6.961, 4.867, 14.262], [8.801, 11.173, 3.853], [3.358, 6.721, 1.25], [9.339, 1.66, 13.257], [1.661, 3.045, 2.456], [10.415, 5.32, 6.914], [2.435, 11.307, 10.894], [2.576, 10.945, 7.349], [2.709, 3.38, 10.949], [11.635, 12.812, 6.235], [7.231, 1.661, 5.909], [4.017, 0.337, 3.106], [2.947, 4.472, 13.479], [11.308, 1.857, 4.585], [11.993, 9.253, 5.757], [11.598, 1.541, 8.559], [4.868, 7.999, 12.832], [7.311, 8.533, 5.376], [8.806, 5.122, 3.122]]}}, "structure_relaxed_by_dft": {"cubic_cell_side_angstrom": 14.901, "positions_angstrom": {"Ge": [[7.795, 11.095, 1.406], [10.865, 13.325, 1.592], [5.365, 11.46, 13.326], [9.015, 3.417, 0.545], [2.23, 6.942, 13.336], [7.569, 14.76, 14.647], [2.087, 14.534, 4.779], [14.143, 13.608, 5.964], [11.613, 10.815, 9.874], [8.368, 7.782, 3.181], [0.449, 9.606, 13.476], [12.085, 3.313, 6.67], [0.882, 5.615, 2.237], [13.959, 14.358, 2.058], [2.725, 4.911, 4.519], [7.659, 3.383, 12.218], [12.432, 6.825, 5.905], [6.705, 0.026, 7.893], [2.647, 8.912, 2.04], [2.816, 9.206, 5.417], [9.102, 3.1, 8.687], [9.722, 7.174, 9.856], [5.169, 3.076, 0.542], [3.52, 13.429, 6.594], [11.153, 6.061, 2.283], [7.099, 7.138, 9.154], [5.91, 2.005, 10.944], [4.97, 2.154, 4.754], [3.71, 9.053, 10.871], [10.308, 0.276, 6.555], [14.694, 8.909, 10.901], [7.805, 10.233, 10.684]], "Te": [[11.628, 9.965, 12.385], [0.816, 1.432, 11.284], [6.085, 3.829, 8.501], [1.008, 1.766, 14.636], [9.045, 14.042, 3.341], [6.996, 8.617, 1.09], [13.576, 9.96, 8.246], [13.628, 11.73, 13.288], [12.051, 0.539, 0.619], [5.2, 4.414, 3.458], [13.489, 2.886, 12.126], [5.717, 9.484, 9.08], [8.207, 0.749, 9.951], [14.559, 6.592, 7.407], [5.292, 0.94, 13.456], [0.75, 8.526, 3.81], [8.558, 8.213, 12.13], [3.566, 13.341, 12.561], [9.736, 11.809, 14.698], [7.369, 12.515, 7.213], [14.289, 5.891, 14.705], [13.121, 5.36, 3.807], [14.693, 3.882, 6.624], [14.549, 0.9, 4.426], [11.578, 13.406, 10.328], [9.444, 10.103, 8.605], [4.211, 14.892, 8.671], [7.361, 12.543, 11.67], [0.293, 14.675, 8.103], [10.766, 8.664, 2.605], [5.659, 13.115, 5.08], [9.676, 4.566, 10.936], [12.758, 7.021, 11.376], [3.48, 6.803, 6.617], [13.912, 8.486, 0.658], [0.863, 12.183, 4.325], [5.482, 5.636, 10.616], [13.684, 4.747, 10.033], [4.589, 9.699, 3.573], [14.324, 13.158, 10.389], [11.604, 4.633, 0.124], [6.386, 6.179, 6.668], [2.37, 10.678, 0.181], [1.212, 14.046, 0.609], [12.922, 12.061, 2.655], [2.947, 2.797, 6.24], [7.319, 1.698, 1.84], [1.853, 7.274, 10.24], [5.741, 12.647, 0.888], [7.012, 4.886, 14.301], [8.712, 11.327, 3.872], [3.324, 6.564, 1.098], [9.451, 1.72, 13.3], [1.36, 2.969, 2.264], [10.476, 5.397, 6.984], [2.24, 11.216, 11.109], [2.647, 10.996, 7.398], [2.684, 3.439, 10.809], [11.696, 12.894, 6.317], [7.313, 1.641, 5.903], [4.023, 0.309, 3.067], [2.979, 4.33, 13.388], [11.372, 1.85, 4.593], [12.02, 9.388, 5.834], [11.63, 1.666, 8.605], [4.716, 7.978, 12.991], [7.622, 8.653, 5.51], [8.837, 5.185, 3.141]]}}, "run_times": ["melt and quench on a learned NEP in LAMMPS, and an anneal on PET-MAD-S 1.6, 6 runs (100 atoms): 1,688 to 1,781 s each on 4 vCPUs (AMD EPYC).", "r²SCAN+rVV10 relaxation in VASP, 6 runs (100 atoms): 797 to 2,290 s each on 16 vCPUs (AMD EPYC, Intel Xeon).", "r²SCAN response to a field in VASP, with no result, 2 runs: 4,259 to 9,806 s each on 16 vCPUs (AMD EPYC, Intel Xeon).", "r²SCAN+rVV10 elastic constants in VASP, 6 runs (100 atoms): 822 to 1,827 s each on 16 vCPUs (AMD EPYC, Intel Xeon).", "HSE06 levels in VASP, 4 runs (100 atoms): 143 to 244 s each on 16 vCPUs (AMD EPYC, Intel Xeon).", "r²SCAN optical spectrum in VASP, 4 runs (100 atoms): 367 to 721 s each on 16 vCPUs (AMD EPYC, Intel Xeon).", "r²SCAN response to a field in VASP, 2 runs (100 atoms): 1,890 to 2,970 s each on 16 vCPUs (AMD EPYC, Intel Xeon).", "r²SCAN+rVV10 force constants in VASP, 2 runs (100 atoms): 653 to 911 s each on 16 vCPUs (AMD EPYC, Intel Xeon)."]}